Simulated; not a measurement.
{"formula": "KLiCeI5", "space_group": "C2/c", "property": "magnetic ground state among collinear orders", "method": {"name": "r²SCAN+U (U = 1 eV on Ce)", "program": "dft", "known_error": "On oxides and halides of Ce and uranium we have tested it on only two measured magnets, which are too few to give its error."}, "notes": ["The moments are spins alone, and a site's is that within a sphere whose radius is about 0.4 of its atom's shortest bond.", "The values with spin–orbit coupling rest on a further run, with no atom moved and the spins started along c. All the others leave it out. A small change in Ce's spin doesn't show that the coupling matters little.", "The electrons with a U may settle in several states, and this is the lowest that a search found in this cell. The moment on Ce is the spin alone, without the orbital moment, which opposes the spin and is usually larger.", "In our tests on UO₂, CeO₂ and CeF₃, the gap in r²SCAN+U was about 1 to 3 eV too narrow (against the measured gaps in Chen and Kaltsoyannis, J. Phys. Chem. C 126, 11426, 2022; Lukens et al., Chemical Science, 2023; and Itoh et al., Journal of Luminescence, 2009)."], "caution": "Some of these results are doubtful; see the notes after them.", "structure": {"cell": {"a": 10.016, "b": 13.738, "c": 11.451, "beta": 112.53}, "sites": [["K", "4e", 0, 0.3684, 0.25], ["Li", "4e", 0, 0.6903, 0.25], ["Ce", "4a", 0, 0, 0], ["I", "4e", 0, 0.0996, 0.25], ["I", "8f", 0.134, 0.198, 0.6285], ["I", "8f", 0.1826, 0.4281, 0.9449]], "relaxed_in": "r²SCAN+U (U = 1 eV on Ce)", "starting_structure": "a calculated one from the Alexandria database"}, "values": {"magnetic_order": "antiferromagnetic", "kind_of_order_is_decided_in_this_method": false, "net_moment_μB_per_formula_unit": 0.0, "site_moments_μB": {"Ce": [1.03, -1.03]}, "with_spin_orbit": {"sizes_of_spin_moments_μB": {"Ce": 1.02}}, "without_it_on_the_same_k_points": {"sizes_of_spin_moments_μB": {"Ce": 1.03}}, "list_of_orders": [{"order": "spins opposed in all of the Ce–Ce pairs at 5.73 Å and all at 8.50 Å", "energy_meV_per_magnetic_atom": -0.2}, {"order": "the ground state's order (spins opposed in all of the Ce–Ce pairs at 5.73 Å and none at 8.50 Å)", "energy_meV_per_magnetic_atom": -0.2}, {"order": "spins opposed in half of the Ce–Ce pairs at 5.73 Å and all at 8.50 Å", "energy_meV_per_magnetic_atom": -0.1}, {"order": "spins opposed in half of the Ce–Ce pairs at 5.73 Å and none at 8.50 Å", "energy_meV_per_magnetic_atom": -0.1}, {"order": "parallel spins", "energy_meV_per_magnetic_atom": 0}]}, "ground_state": {"method": "r²SCAN+U", "program": "dft", "energy_above_hull_meV_per_atom": 37}, "notes_on_the_results": {"notes": ["By their coarse meshes of k-points, the list's energies can be several meV off.", "The lowest orders that were compared lie within 1 meV per magnetic atom of each other, so in this method the crystal would order only below about 10 K, if at all, unless other pairs of spins couple more strongly.", "The competing phase LiI in space group P6_3mc has its ions in tetrahedra, and isn't the usual form, which is rock salt.", "The magnetic order is undecided, since the lowest states are too close to rank with confidence. One of them has a net moment of 1.0 μB per formula unit, and the values are for another. Spins are opposed in all of the Ce–Ce pairs at 5.73 Å. The spins form alternating (001) layers, 5.3 Å apart.", "This is the lowest state found from eight collinear starts. The list's distances and energies, per Ce, are from rougher runs with fewer k-points, on the structure relaxed from parallel spins. With the full k-points, and relaxed only where that promised a gain, this state lies 0.2 meV per Ce below parallel spins. Relaxing this order promised next to no gain, so its structure is the one to which the parallel start relaxed. The list leaves out further states, from 0.0 up."]}}